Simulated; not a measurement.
{"material": "amorphous Tm₀.₇Al₀.₃O₁.₂₉N₀.₁₄ on GaN", "family": "amorphous insulators on GaN and silicon carbide", "design": {"channel": "GaN", "host": "Tm", "guest": "Al", "share": 0.3, "nitrogen": 0.1}, "what": "one periodic stack of amorphous Tm₀.₇Al₀.₃O₁.₂₉N₀.₁₄ and GaN(0001), with two interfaces", "formula": "Al14Ga120Tm32H18N128O66", "method": "Quenched from the melt with the learned potential PET-MAD, and partly relaxed in r²SCAN (our DFT code) with the channel's inner planes held. The barriers use this stack's line-up, HSE06 edges for the channel, and dielectric-dependent PBE0 edges for the vibrating glass. The channel is two mirrored halves, whose backs are capped with hydrogen and face each other across a gap.", "check_against_measurements": {"summary": "Barriers for holes were compared with 18 photoemission values from three groups, mostly of simple oxides on GaN. A change of insulator within one group's values was 0.63 eV off, against 1.03 eV for predicting no change, but among the metal oxides alone it was hardly better than predicting no change. Barriers for electrons failed the same check (1.6 eV off, no better than no change), and oxynitrides, the interface's own dipole and the other properties are unchecked.", "properties": {"barrier for holes": {"bar": "missed, with an error in a change of 0.63 eV, where 0.5 was allowed and predicting no change gives 1.03", "least_change_taken_as_resolved": "0.65 eV"}}, "failed": {"barrier for electrons": "an error in a change of 1.63 eV, against a bar of 0.50 and 1.60 for predicting no change"}}, "known_limit": "Against 12 measured cases on GaN and SiC, ten of this method's conduction edges were within about 0.8 eV, as often high as low. MgO's was about 3 eV too low, and that of an oxide of Al and Ti 1.5 eV too high. So a change in the barrier for electrons between insulators was no better than predicting none. Where our DFT code holds a lanthanide's 4f shell in the core, it uses pslibrary's PAW files with an added f projector. That projector was set by agreement with VASP, so a repeat in VASP isn't wholly independent.", "caveats": ["The learned potential treated Tm as Lu. DFT has Tm with its 4f shell in the core, so the edges leave out any 4f levels.", "By our own rule, a cell is partly crystallised if its cations' strongest Bragg peak is over half a perfect crystal's. Glassy ones have 0.15 to 0.4 of it, and some lie between.", "The hybrid's gaps of these glasses can miss those of real films by about 2 eV either way. Silica's is 9.9 eV against a measured 8.9 (Afanas'ev and Stesmans, 2000), and MgO's barriers on GaN are 2.3 eV for holes and 0.1 for electrons, against a measured 1.2 and 2.8 (Supardan and colleagues, 2019)."], "quench_ps": 13.8, "partly_crystallised": false, "strongest_bragg_peak_of_the_cations": 0.405, "barriers_ev": {"electrons": 1.796, "holes": 0.135}, "r2scan_gap_at_one_k_point_ev": 1.636, "largest_force_left_ev_angstrom": 0.069, "structure_from_learned_potential": {"lattice_angstrom": [[9.567, 5.524, 0.0], [-9.567, 5.524, 0.0], [0.0, 0.0, 45.094]], "sites_fractional": [["Ga", 0.0006, 0.4996, 0.6226], ["Ga", 0.1685, 0.8311, 0.6138], ["Ga", 0.9994, 0.9964, 0.6246], ["Ga", 0.1634, 0.3261, 0.6217], ["Ga", 0.3351, 0.6679, 0.6231], ["Ga", 0.3324, 0.1647, 0.6218], ["Ga", 0.5044, 0.4991, 0.6206], ["Ga", 0.6683, 0.8267, 0.6249], ["Ga", 0.507, 0.9992, 0.621], ["Ga", 0.6696, 0.3282, 0.6219], ["Ga", 0.8319, 0.6583, 0.6213], ["Ga", 0.8406, 0.1629, 0.6199], ["N", 0.1672, 0.6637, 0.6069], ["N", 0.3372, 0.9992, 0.6081], ["N", 0.1646, 0.1607, 0.6078], ["N", 0.3331, 0.4965, 0.6091], ["N", 0.5033, 0.8305, 0.608], ["N", 0.5024, 0.3292, 0.6083], ["N", 0.6691, 0.6643, 0.607], ["N", 0.8342, 0.9925, 0.6081], ["N", 0.6727, 0.1658, 0.6071], ["N", 0.8335, 0.4936, 0.6073], ["N", 0.9996, 0.8298, 0.6087], ["N", 0.0032, 0.3351, 0.6076], ["Ga", 0.1668, 0.6641, 0.5635], ["Ga", 0.3358, 0.0019, 0.5636], ["Ga", 0.1657, 0.1657, 0.5647], ["Ga", 0.3331, 0.4995, 0.565], ["Ga", 0.5011, 0.8326, 0.565], ["Ga", 0.5009, 0.3333, 0.5646], ["Ga", 0.6668, 0.6672, 0.5644], ["Ga", 0.8328, 0.998, 0.565], ["Ga", 0.6679, 0.1672, 0.5641], ["Ga", 0.8333, 0.4989, 0.5643], ["Ga", 0.9978, 0.8333, 0.5641], ["Ga", 0.0006, 0.3339, 0.5643], ["N", 0.0, 0.5, 0.5504], ["N", 0.1667, 0.8333, 0.5504], ["N", 0.0, 0.0, 0.5504], ["N", 0.1667, 0.3333, 0.5504], ["N", 0.3333, 0.6667, 0.5504], ["N", 0.3333, 0.1667, 0.5504], ["N", 0.5, 0.5, 0.5504], ["N", 0.6667, 0.8333, 0.5504], ["N", 0.5, 0.0, 0.5504], ["N", 0.6667, 0.3333, 0.5504], ["N", 0.8333, 0.6667, 0.5504], ["N", 0.8333, 0.1667, 0.5504], ["Ga", 0.0, 0.5, 0.507], ["Ga", 0.1667, 0.8333, 0.507], ["Ga", 0.0, 0.0, 0.507], ["Ga", 0.1667, 0.3333, 0.507], ["Ga", 0.3333, 0.6667, 0.507], ["Ga", 0.3333, 0.1667, 0.507], ["Ga", 0.5, 0.5, 0.507], ["Ga", 0.6667, 0.8333, 0.507], ["Ga", 0.5, 0.0, 0.507], ["Ga", 0.6667, 0.3333, 0.507], ["Ga", 0.8333, 0.6667, 0.507], ["Ga", 0.8333, 0.1667, 0.507], ["N", 0.1667, 0.6667, 0.4928], ["N", 0.3333, 1.0, 0.4928], ["N", 0.1667, 0.1667, 0.4928], ["N", 0.3333, 0.5, 0.4928], ["N", 0.5, 0.8333, 0.4928], ["N", 0.5, 0.3333, 0.4928], ["N", 0.6667, 0.6667, 0.4928], ["N", 0.8333, 1.0, 0.4928], ["N", 0.6667, 0.1667, 0.4928], ["N", 0.8333, 0.5, 0.4928], ["N", 0.0, 0.8333, 0.4928], ["N", 1.0, 0.3333, 0.4928], ["Ga", 0.1667, 0.6667, 0.4494], ["Ga", 0.3333, 1.0, 0.4494], ["Ga", 0.1667, 0.1667, 0.4494], ["Ga", 0.3333, 0.5, 0.4494], ["Ga", 0.5, 0.8333, 0.4494], ["Ga", 0.5, 0.3333, 0.4494], ["Ga", 0.6667, 0.6667, 0.4494], ["Ga", 0.8333, 1.0, 0.4494], ["Ga", 0.6667, 0.1667, 0.4494], ["Ga", 0.8333, 0.5, 0.4494], ["Ga", 0.0, 0.8333, 0.4494], ["Ga", 1.0, 0.3333, 0.4494], ["N", 0.0, 0.5, 0.4352], ["N", 0.1667, 0.8333, 0.4352], ["N", 0.0, 0.0, 0.4352], ["N", 0.1667, 0.3333, 0.4352], ["N", 0.3333, 0.6667, 0.4352], ["N", 0.3333, 0.1667, 0.4352], ["N", 0.5, 0.5, 0.4352], ["N", 0.6667, 0.8333, 0.4352], ["N", 0.5, 0.0, 0.4352], ["N", 0.6667, 0.3333, 0.4352], ["N", 0.8333, 0.6667, 0.4352], ["N", 0.8333, 0.1667, 0.4352], ["Ga", 0.0, 0.5, 0.3918], ["Ga", 0.1667, 0.8333, 0.3918], ["Ga", 0.0, 0.0, 0.3918], ["Ga", 0.1667, 0.3333, 0.3918], ["Ga", 0.3333, 0.6667, 0.3918], ["Ga", 0.3333, 0.1667, 0.3918], ["Ga", 0.5, 0.5, 0.3918], ["Ga", 0.6667, 0.8333, 0.3918], ["Ga", 0.5, 0.0, 0.3918], ["Ga", 0.6667, 0.3333, 0.3918], ["Ga", 0.8333, 0.6667, 0.3918], ["Ga", 0.8333, 0.1667, 0.3918], ["N", 0.1667, 0.6667, 0.3776], ["N", 0.3333, 1.0, 0.3776], ["N", 0.1667, 0.1667, 0.3776], ["N", 0.3333, 0.5, 0.3776], ["N", 0.5, 0.8333, 0.3776], ["N", 0.5, 0.3333, 0.3776], ["N", 0.6667, 0.6667, 0.3776], ["N", 0.8333, 1.0, 0.3776], ["N", 0.6667, 0.1667, 0.3776], ["N", 0.8333, 0.5, 0.3776], ["N", 0.0, 0.8333, 0.3776], ["N", 1.0, 0.3333, 0.3776], ["H", 0.3333, 1.0, 0.355], ["H", 0.1667, 0.1667, 0.355], ["H", 0.3333, 0.5, 0.355], ["H", 0.5, 0.8333, 0.355], ["H", 0.6667, 0.6667, 0.355], ["H", 0.6667, 0.1667, 0.355], ["H", 0.8333, 0.5, 0.355], ["H", 0.0, 0.8333, 0.355], ["H", 1.0, 0.3333, 0.355], ["Ga", 0.9943, 0.5002, 0.0002], ["Ga", 0.1611, 0.8324, 0.9977], ["Ga", 0.9933, 0.9997, 0.9981], ["Ga", 0.1629, 0.3288, 0.9986], ["Ga", 0.3317, 0.6683, 0.0086], ["Ga", 0.3269, 0.1639, 0.0016], ["Ga", 0.4976, 0.5073, 0.0031], ["Ga", 0.6662, 0.8368, 0.006], ["Ga", 0.5006, 0.0071, 0.9953], ["Ga", 0.6603, 0.3417, 0.0003], ["Ga", 0.8236, 0.6644, 0.995], ["Ga", 0.8347, 0.1718, 0.0012], ["N", 0.1627, 0.6678, 0.0135], ["N", 0.3307, 0.996, 0.0129], ["N", 0.1594, 0.1629, 0.0145], ["N", 0.3253, 0.498, 0.0154], ["N", 0.4958, 0.8398, 0.0147], ["N", 0.4924, 0.3359, 0.0152], ["N", 0.6669, 0.6679, 0.0161], ["N", 0.8339, 0.0063, 0.0156], ["N", 0.6649, 0.1723, 0.013], ["N", 0.8303, 0.5047, 0.0135], ["N", 0.9938, 0.8305, 0.0117], ["N", 0.0018, 0.3377, 0.0141], ["Ga", 0.1638, 0.6671, 0.0582], ["Ga", 0.3333, 0.9988, 0.0567], ["Ga", 0.1653, 0.1657, 0.0575], ["Ga", 0.3319, 0.4974, 0.0589], ["Ga", 0.5007, 0.8366, 0.0587], ["Ga", 0.4991, 0.333, 0.0581], ["Ga", 0.6682, 0.6661, 0.0585], ["Ga", 0.8357, 0.0023, 0.0584], ["Ga", 0.6661, 0.1672, 0.0569], ["Ga", 0.8324, 0.5013, 0.057], ["Ga", 0.9983, 0.8327, 0.056], ["Ga", 0.0009, 0.3339, 0.0575], ["N", 0.0, 0.5, 0.0718], ["N", 0.1667, 0.8333, 0.0718], ["N", 0.0, 0.0, 0.0718], ["N", 0.1667, 0.3333, 0.0718], ["N", 0.3333, 0.6667, 0.0718], ["N", 0.3333, 0.1667, 0.0718], ["N", 0.5, 0.5, 0.0718], ["N", 0.6667, 0.8333, 0.0718], ["N", 0.5, 0.0, 0.0718], ["N", 0.6667, 0.3333, 0.0718], ["N", 0.8333, 0.6667, 0.0718], ["N", 0.8333, 0.1667, 0.0718], ["Ga", 0.0, 0.5, 0.1152], ["Ga", 0.1667, 0.8333, 0.1152], ["Ga", 0.0, 0.0, 0.1152], ["Ga", 0.1667, 0.3333, 0.1152], ["Ga", 0.3333, 0.6667, 0.1152], ["Ga", 0.3333, 0.1667, 0.1152], ["Ga", 0.5, 0.5, 0.1152], ["Ga", 0.6667, 0.8333, 0.1152], ["Ga", 0.5, 0.0, 0.1152], ["Ga", 0.6667, 0.3333, 0.1152], ["Ga", 0.8333, 0.6667, 0.1152], ["Ga", 0.8333, 0.1667, 0.1152], ["N", 0.1667, 0.6667, 0.1294], ["N", 0.3333, 1.0, 0.1294], ["N", 0.1667, 0.1667, 0.1294], ["N", 0.3333, 0.5, 0.1294], ["N", 0.5, 0.8333, 0.1294], ["N", 0.5, 0.3333, 0.1294], ["N", 0.6667, 0.6667, 0.1294], ["N", 0.8333, 1.0, 0.1294], ["N", 0.6667, 0.1667, 0.1294], ["N", 0.8333, 0.5, 0.1294], ["N", 0.0, 0.8333, 0.1294], ["N", 1.0, 0.3333, 0.1294], ["Ga", 0.1667, 0.6667, 0.1728], ["Ga", 0.3333, 1.0, 0.1728], ["Ga", 0.1667, 0.1667, 0.1728], ["Ga", 0.3333, 0.5, 0.1728], ["Ga", 0.5, 0.8333, 0.1728], ["Ga", 0.5, 0.3333, 0.1728], ["Ga", 0.6667, 0.6667, 0.1728], ["Ga", 0.8333, 1.0, 0.1728], ["Ga", 0.6667, 0.1667, 0.1728], ["Ga", 0.8333, 0.5, 0.1728], ["Ga", 0.0, 0.8333, 0.1728], ["Ga", 1.0, 0.3333, 0.1728], ["N", 0.0, 0.5, 0.187], ["N", 0.1667, 0.8333, 0.187], ["N", 0.0, 0.0, 0.187], ["N", 0.1667, 0.3333, 0.187], ["N", 0.3333, 0.6667, 0.187], ["N", 0.3333, 0.1667, 0.187], ["N", 0.5, 0.5, 0.187], ["N", 0.6667, 0.8333, 0.187], ["N", 0.5, 0.0, 0.187], ["N", 0.6667, 0.3333, 0.187], ["N", 0.8333, 0.6667, 0.187], ["N", 0.8333, 0.1667, 0.187], ["Ga", 0.0, 0.5, 0.2304], ["Ga", 0.1667, 0.8333, 0.2304], ["Ga", 0.0, 0.0, 0.2304], ["Ga", 0.1667, 0.3333, 0.2304], ["Ga", 0.3333, 0.6667, 0.2304], ["Ga", 0.3333, 0.1667, 0.2304], ["Ga", 0.5, 0.5, 0.2304], ["Ga", 0.6667, 0.8333, 0.2304], ["Ga", 0.5, 0.0, 0.2304], ["Ga", 0.6667, 0.3333, 0.2304], ["Ga", 0.8333, 0.6667, 0.2304], ["Ga", 0.8333, 0.1667, 0.2304], ["N", 0.1667, 0.6667, 0.2446], ["N", 0.3333, 1.0, 0.2446], ["N", 0.1667, 0.1667, 0.2446], ["N", 0.3333, 0.5, 0.2446], ["N", 0.5, 0.8333, 0.2446], ["N", 0.5, 0.3333, 0.2446], ["N", 0.6667, 0.6667, 0.2446], ["N", 0.8333, 1.0, 0.2446], ["N", 0.6667, 0.1667, 0.2446], ["N", 0.8333, 0.5, 0.2446], ["N", 0.0, 0.8333, 0.2446], ["N", 1.0, 0.3333, 0.2446], ["H", 0.3333, 1.0, 0.2672], ["H", 0.1667, 0.1667, 0.2672], ["H", 0.3333, 0.5, 0.2672], ["H", 0.5, 0.8333, 0.2672], ["H", 0.6667, 0.6667, 0.2672], ["H", 0.6667, 0.1667, 0.2672], ["H", 0.8333, 0.5, 0.2672], ["H", 0.0, 0.8333, 0.2672], ["H", 1.0, 0.3333, 0.2672], ["O", 0.2388, 0.2354, 0.7648], ["Al", 0.0033, 0.2951, 0.6893], ["O", 0.1212, 0.9395, 0.7247], ["Al", 0.4958, 0.6315, 0.8933], ["O", 0.3381, 0.8443, 0.8221], ["O", 0.823, 0.7667, 0.7103], ["O", 0.6311, 0.7763, 0.9134], ["O", 0.5371, 0.0695, 0.7674], ["O", 0.6511, 0.5115, 0.71], ["O", 0.4769, 0.2128, 0.9114], ["O", 0.9971, 0.5206, 0.663], ["O", 0.9642, 0.6299, 0.9024], ["O", 0.241, 0.9939, 0.7875], ["O", 0.6331, 0.3616, 0.96], ["Tm", 0.4037, 0.2773, 0.8751], ["O", 0.1524, 0.8118, 0.9554], ["O", 0.5076, 0.4725, 0.7684], ["Tm", 0.1694, 0.1201, 0.6944], ["N", 0.6662, 0.8004, 0.6664], ["Al", 0.4048, 0.6964, 0.748], ["O", 0.1449, 0.0219, 0.9116], ["O", 0.1785, 0.6092, 0.8535], ["O", 0.9657, 0.3318, 0.8573], ["O", 0.0528, 0.4013, 0.9131], ["O", 0.8426, 0.2929, 0.7036], ["Tm", 0.1068, 0.8994, 0.8695], ["Tm", 0.3212, 0.9641, 0.7463], ["O", 0.0132, 0.4647, 0.8058], ["N", 0.0247, 0.7643, 0.8283], ["Tm", 0.159, 0.6438, 0.695], ["O", 0.5421, 0.0201, 0.6609], ["O", 0.5015, 0.2346, 0.8094], ["Al", 0.866, 0.7063, 0.8062], ["Tm", 0.0064, 0.1132, 0.7608], ["O", 0.7564, 0.2927, 0.9207], ["O", 0.0328, 0.1211, 0.8085], ["Tm", 0.1777, 0.4289, 0.873], ["O", 0.8998, 0.8374, 0.8853], ["O", 0.5191, 0.7516, 0.7795], ["Tm", 0.4928, 0.3126, 0.6894], ["O", 0.7901, 0.5189, 0.8101], ["O", 0.5113, 0.4981, 0.6623], ["O", 0.6626, 0.8357, 0.9663], ["O", 0.9259, 0.2454, 0.7678], ["Tm", 0.8304, 0.9595, 0.6966], ["O", 0.3269, 0.1662, 0.6624], ["Tm", 0.5103, 0.5739, 0.8203], ["Al", 0.701, 0.8814, 0.7894], ["Al", 0.6567, 0.3701, 0.8309], ["O", 0.0083, 0.1599, 0.7123], ["O", 0.8877, 0.7065, 0.7659], ["Al", 0.6816, 0.6462, 0.6802], ["O", 0.1801, 0.3122, 0.9583], ["O", 0.3478, 0.7949, 0.7258], ["O", 0.7276, 0.2494, 0.8267], ["O", 0.5403, 0.5019, 0.9061], ["O", 0.4876, 0.5454, 0.9632], ["O", 0.2575, 0.0975, 0.8522], ["Tm", 0.3262, 0.492, 0.6826], ["Tm", 0.695, 0.9918, 0.9363], ["Tm", 0.7385, 0.1575, 0.7448], ["N", 0.788, 0.6591, 0.9527], ["Tm", 0.3784, 0.3529, 0.94], ["Tm", 0.7499, 0.8882, 0.8705], ["O", 0.2529, 0.3064, 0.898], ["Tm", 0.9371, 0.526, 0.769], ["Tm", 0.5052, 0.8374, 0.6866], ["O", 0.2851, 0.528, 0.7619], ["O", 0.1647, 0.7134, 0.7762], ["Tm", 0.7551, 0.207, 0.8757], ["O", 0.5586, 0.0161, 0.8656], ["O", 0.497, 0.6648, 0.7191], ["Tm", 0.6699, 0.6743, 0.7474], ["Al", 0.9674, 0.7792, 0.7304], ["N", 0.5273, 0.7101, 0.8565], ["Tm", 0.0496, 0.1539, 0.9239], ["Al", 0.9189, 0.3386, 0.939], ["Tm", 0.3835, 0.8004, 0.8666], ["O", 0.3373, 0.3506, 0.7132], ["O", 0.1473, 0.3107, 0.6631], ["Al", 0.3361, 0.4038, 0.7511], ["O", 0.2479, 0.8414, 0.8958], ["N", 0.3216, 0.6766, 0.6641], ["Al", 0.5893, 0.2114, 0.9398], ["O", 0.721, 0.006, 0.8158], ["O", 0.9723, 0.9894, 0.9572], ["Tm", 0.3112, 0.9987, 0.9311], ["O", 0.0029, 0.9919, 0.6653], ["O", 0.6747, 0.0285, 0.7064], ["N", 0.8353, 0.0763, 0.8981], ["O", 0.7309, 0.7473, 0.8066], ["Tm", 0.5405, 0.0517, 0.8167], ["O", 0.3302, 0.6185, 0.9025], ["O", 0.9896, 0.4961, 0.9592], ["Tm", 0.8253, 0.4782, 0.6932], ["Tm", 0.2456, 0.1728, 0.8095], ["Tm", 0.9152, 0.2302, 0.815], ["Al", 0.1833, 0.8319, 0.8052], ["Tm", 0.7439, 0.4955, 0.9147], ["O", 0.988, 0.6333, 0.7217], ["Tm", 0.9573, 0.536, 0.8481], ["O", 0.1367, 0.4568, 0.7066], ["O", 0.4305, 0.1635, 0.7247], ["O", 0.8051, 0.6189, 0.6608], ["Tm", 0.9714, 0.8242, 0.9311], ["Tm", 0.5392, 0.2878, 0.7636], ["O", 0.5366, 0.4274, 0.8435], ["Al", 0.6406, 0.6876, 0.9471], ["O", 0.7428, 0.411, 0.8685], ["O", 0.6652, 0.2996, 0.6649], ["N", 0.5229, 0.0324, 0.9528], ["O", 0.8614, 0.1821, 0.9596], ["Al", 0.7036, 0.1581, 0.6777], ["O", 0.7447, 0.3631, 0.7509], ["O", 0.3314, 0.1613, 0.9613], ["N", 0.7906, 0.9293, 0.7535], ["Tm", 0.1401, 0.6327, 0.9224], ["O", 0.2818, 0.4363, 0.8271], ["O", 0.8556, 0.1646, 0.6611], ["Tm", 0.2302, 0.5885, 0.806]]}, "structure_after_r2scan": {"lattice_angstrom": [[9.567, 5.524, 0.0], [-9.567, 5.524, 0.0], [0.0, 0.0, 45.094]], "sites_fractional": [["Ga", 0.0008, 0.5003, 0.623], ["Ga", 0.1687, 0.8315, 0.6146], ["Ga", 0.0009, 0.998, 0.6252], ["Ga", 0.1635, 0.3274, 0.6219], ["Ga", 0.3353, 0.6698, 0.6233], ["Ga", 0.332, 0.166, 0.6219], ["Ga", 0.5051, 0.4997, 0.6206], ["Ga", 0.6688, 0.8272, 0.6251], ["Ga", 0.5077, 0.0003, 0.621], ["Ga", 0.67, 0.3287, 0.6221], ["Ga", 0.832, 0.6585, 0.6214], ["Ga", 0.8413, 0.1641, 0.6199], ["N", 0.1666, 0.6642, 0.6069], ["N", 0.3372, 0.0001, 0.6082], ["N", 0.1647, 0.162, 0.6077], ["N", 0.3338, 0.4976, 0.609], ["N", 0.5042, 0.832, 0.6078], ["N", 0.5031, 0.3297, 0.6082], ["N", 0.6697, 0.6648, 0.6069], ["N", 0.8356, 0.994, 0.6083], ["N", 0.6735, 0.1669, 0.6069], ["N", 0.8337, 0.4941, 0.6073], ["N", 0.9999, 0.8307, 0.6088], ["N", 0.0035, 0.3363, 0.6074], ["Ga", 0.1666, 0.6643, 0.5638], ["Ga", 0.3357, 0.0018, 0.564], ["Ga", 0.1655, 0.1659, 0.5649], ["Ga", 0.3331, 0.4997, 0.5654], ["Ga", 0.5013, 0.8328, 0.5651], ["Ga", 0.5011, 0.3334, 0.5648], ["Ga", 0.6668, 0.6674, 0.5645], ["Ga", 0.8329, 0.998, 0.5653], ["Ga", 0.6681, 0.1674, 0.5642], ["Ga", 0.8332, 0.4988, 0.5646], ["Ga", 0.9978, 0.8335, 0.5645], ["Ga", 0.0006, 0.3342, 0.5646], ["N", 0.0, 0.5, 0.5504], ["N", 0.1667, 0.8333, 0.5504], ["N", 0.0, 0.0, 0.5504], ["N", 0.1667, 0.3333, 0.5504], ["N", 0.3333, 0.6667, 0.5504], ["N", 0.3333, 0.1667, 0.5504], ["N", 0.5, 0.5, 0.5504], ["N", 0.6667, 0.8333, 0.5504], ["N", 0.5, 0.0, 0.5504], ["N", 0.6667, 0.3333, 0.5504], ["N", 0.8333, 0.6667, 0.5504], ["N", 0.8333, 0.1667, 0.5504], ["Ga", 0.0, 0.5, 0.507], ["Ga", 0.1667, 0.8333, 0.507], ["Ga", 0.0, 0.0, 0.507], ["Ga", 0.1667, 0.3333, 0.507], ["Ga", 0.3333, 0.6667, 0.507], ["Ga", 0.3333, 0.1667, 0.507], ["Ga", 0.5, 0.5, 0.507], ["Ga", 0.6667, 0.8333, 0.507], ["Ga", 0.5, 0.0, 0.507], ["Ga", 0.6667, 0.3333, 0.507], ["Ga", 0.8333, 0.6667, 0.507], ["Ga", 0.8333, 0.1667, 0.507], ["N", 0.1667, 0.6667, 0.4928], ["N", 0.3333, 1.0, 0.4928], ["N", 0.1667, 0.1667, 0.4928], ["N", 0.3333, 0.5, 0.4928], ["N", 0.5, 0.8333, 0.4928], ["N", 0.5, 0.3333, 0.4928], ["N", 0.6667, 0.6667, 0.4928], ["N", 0.8333, 1.0, 0.4928], ["N", 0.6667, 0.1667, 0.4928], ["N", 0.8333, 0.5, 0.4928], ["N", 0.0, 0.8333, 0.4928], ["N", 1.0, 0.3333, 0.4928], ["Ga", 0.1667, 0.6667, 0.4494], ["Ga", 0.3333, 1.0, 0.4494], ["Ga", 0.1667, 0.1667, 0.4494], ["Ga", 0.3333, 0.5, 0.4494], ["Ga", 0.5, 0.8333, 0.4494], ["Ga", 0.5, 0.3333, 0.4494], ["Ga", 0.6667, 0.6667, 0.4494], ["Ga", 0.8333, 1.0, 0.4494], ["Ga", 0.6667, 0.1667, 0.4494], ["Ga", 0.8333, 0.5, 0.4494], ["Ga", 0.0, 0.8333, 0.4494], ["Ga", 1.0, 0.3333, 0.4494], ["N", 0.0, 0.5, 0.4352], ["N", 0.1667, 0.8333, 0.4352], ["N", 0.0, 0.0, 0.4352], ["N", 0.1667, 0.3333, 0.4352], ["N", 0.3333, 0.6667, 0.4352], ["N", 0.3333, 0.1667, 0.4352], ["N", 0.5, 0.5, 0.4352], ["N", 0.6667, 0.8333, 0.4352], ["N", 0.5, 0.0, 0.4352], ["N", 0.6667, 0.3333, 0.4352], ["N", 0.8333, 0.6667, 0.4352], ["N", 0.8333, 0.1667, 0.4352], ["Ga", 0.0, 0.5, 0.3918], ["Ga", 0.1667, 0.8333, 0.3918], ["Ga", 0.0, 0.0, 0.3918], ["Ga", 0.1667, 0.3333, 0.3918], ["Ga", 0.3333, 0.6667, 0.3918], ["Ga", 0.3333, 0.1667, 0.3918], ["Ga", 0.5, 0.5, 0.3918], ["Ga", 0.6667, 0.8333, 0.3918], ["Ga", 0.5, 0.0, 0.3918], ["Ga", 0.6667, 0.3333, 0.3918], ["Ga", 0.8333, 0.6667, 0.3918], ["Ga", 0.8333, 0.1667, 0.3918], ["N", 0.1667, 0.6667, 0.3776], ["N", 0.3333, 1.0, 0.3776], ["N", 0.1667, 0.1667, 0.3776], ["N", 0.3333, 0.5, 0.3776], ["N", 0.5, 0.8333, 0.3776], ["N", 0.5, 0.3333, 0.3776], ["N", 0.6667, 0.6667, 0.3776], ["N", 0.8333, 1.0, 0.3776], ["N", 0.6667, 0.1667, 0.3776], ["N", 0.8333, 0.5, 0.3776], ["N", 0.0, 0.8333, 0.3776], ["N", 1.0, 0.3333, 0.3776], ["H", 0.3333, 1.0, 0.355], ["H", 0.1667, 0.1667, 0.355], ["H", 0.3333, 0.5, 0.355], ["H", 0.5, 0.8333, 0.355], ["H", 0.6667, 0.6667, 0.355], ["H", 0.6667, 0.1667, 0.355], ["H", 0.8333, 0.5, 0.355], ["H", 0.0, 0.8333, 0.355], ["H", 1.0, 0.3333, 0.355], ["Ga", 0.9953, 0.5002, 0.0002], ["Ga", 0.1624, 0.8324, 0.9977], ["Ga", 0.9939, 1.0, 0.9978], ["Ga", 0.1637, 0.3287, 0.9987], ["Ga", 0.3331, 0.6681, 0.0081], ["Ga", 0.3275, 0.164, 0.0018], ["Ga", 0.4989, 0.5079, 0.0032], ["Ga", 0.6667, 0.8366, 0.006], ["Ga", 0.5022, 0.0075, 0.9956], ["Ga", 0.6615, 0.342, 0.0005], ["Ga", 0.8244, 0.6645, 0.9951], ["Ga", 0.8363, 0.172, 0.0012], ["N", 0.1639, 0.6677, 0.0136], ["N", 0.3317, 0.9962, 0.0132], ["N", 0.1597, 0.1625, 0.0147], ["N", 0.3263, 0.4981, 0.0157], ["N", 0.4965, 0.8397, 0.015], ["N", 0.4935, 0.3364, 0.0153], ["N", 0.6678, 0.6685, 0.0164], ["N", 0.8346, 0.0063, 0.0156], ["N", 0.6668, 0.1731, 0.0132], ["N", 0.8315, 0.5048, 0.0137], ["N", 0.9952, 0.8314, 0.0119], ["N", 0.0028, 0.3378, 0.0144], ["Ga", 0.1641, 0.6672, 0.0579], ["Ga", 0.3333, 0.9987, 0.0566], ["Ga", 0.165, 0.1655, 0.0573], ["Ga", 0.3318, 0.4974, 0.0588], ["Ga", 0.5006, 0.8366, 0.0586], ["Ga", 0.4992, 0.3331, 0.058], ["Ga", 0.6684, 0.6661, 0.0585], ["Ga", 0.8359, 0.0024, 0.0582], ["Ga", 0.6664, 0.1674, 0.0567], ["Ga", 0.8325, 0.5014, 0.0569], ["Ga", 0.9984, 0.8328, 0.0558], ["Ga", 0.0009, 0.3339, 0.0573], ["N", 0.0, 0.5, 0.0718], ["N", 0.1667, 0.8333, 0.0718], ["N", 0.0, 0.0, 0.0718], ["N", 0.1667, 0.3333, 0.0718], ["N", 0.3333, 0.6667, 0.0718], ["N", 0.3333, 0.1667, 0.0718], ["N", 0.5, 0.5, 0.0718], ["N", 0.6667, 0.8333, 0.0718], ["N", 0.5, 0.0, 0.0718], ["N", 0.6667, 0.3333, 0.0718], ["N", 0.8333, 0.6667, 0.0718], ["N", 0.8333, 0.1667, 0.0718], ["Ga", 0.0, 0.5, 0.1152], ["Ga", 0.1667, 0.8333, 0.1152], ["Ga", 0.0, 0.0, 0.1152], ["Ga", 0.1667, 0.3333, 0.1152], ["Ga", 0.3333, 0.6667, 0.1152], ["Ga", 0.3333, 0.1667, 0.1152], ["Ga", 0.5, 0.5, 0.1152], ["Ga", 0.6667, 0.8333, 0.1152], ["Ga", 0.5, 0.0, 0.1152], ["Ga", 0.6667, 0.3333, 0.1152], ["Ga", 0.8333, 0.6667, 0.1152], ["Ga", 0.8333, 0.1667, 0.1152], ["N", 0.1667, 0.6667, 0.1294], ["N", 0.3333, 1.0, 0.1294], ["N", 0.1667, 0.1667, 0.1294], ["N", 0.3333, 0.5, 0.1294], ["N", 0.5, 0.8333, 0.1294], ["N", 0.5, 0.3333, 0.1294], ["N", 0.6667, 0.6667, 0.1294], ["N", 0.8333, 1.0, 0.1294], ["N", 0.6667, 0.1667, 0.1294], ["N", 0.8333, 0.5, 0.1294], ["N", 0.0, 0.8333, 0.1294], ["N", 1.0, 0.3333, 0.1294], ["Ga", 0.1667, 0.6667, 0.1728], ["Ga", 0.3333, 1.0, 0.1728], ["Ga", 0.1667, 0.1667, 0.1728], ["Ga", 0.3333, 0.5, 0.1728], ["Ga", 0.5, 0.8333, 0.1728], ["Ga", 0.5, 0.3333, 0.1728], ["Ga", 0.6667, 0.6667, 0.1728], ["Ga", 0.8333, 1.0, 0.1728], ["Ga", 0.6667, 0.1667, 0.1728], ["Ga", 0.8333, 0.5, 0.1728], ["Ga", 0.0, 0.8333, 0.1728], ["Ga", 1.0, 0.3333, 0.1728], ["N", 0.0, 0.5, 0.187], ["N", 0.1667, 0.8333, 0.187], ["N", 0.0, 0.0, 0.187], ["N", 0.1667, 0.3333, 0.187], ["N", 0.3333, 0.6667, 0.187], ["N", 0.3333, 0.1667, 0.187], ["N", 0.5, 0.5, 0.187], ["N", 0.6667, 0.8333, 0.187], ["N", 0.5, 0.0, 0.187], ["N", 0.6667, 0.3333, 0.187], ["N", 0.8333, 0.6667, 0.187], ["N", 0.8333, 0.1667, 0.187], ["Ga", 0.0, 0.5, 0.2304], ["Ga", 0.1667, 0.8333, 0.2304], ["Ga", 0.0, 0.0, 0.2304], ["Ga", 0.1667, 0.3333, 0.2304], ["Ga", 0.3333, 0.6667, 0.2304], ["Ga", 0.3333, 0.1667, 0.2304], ["Ga", 0.5, 0.5, 0.2304], ["Ga", 0.6667, 0.8333, 0.2304], ["Ga", 0.5, 0.0, 0.2304], ["Ga", 0.6667, 0.3333, 0.2304], ["Ga", 0.8333, 0.6667, 0.2304], ["Ga", 0.8333, 0.1667, 0.2304], ["N", 0.1667, 0.6667, 0.2446], ["N", 0.3333, 1.0, 0.2446], ["N", 0.1667, 0.1667, 0.2446], ["N", 0.3333, 0.5, 0.2446], ["N", 0.5, 0.8333, 0.2446], ["N", 0.5, 0.3333, 0.2446], ["N", 0.6667, 0.6667, 0.2446], ["N", 0.8333, 1.0, 0.2446], ["N", 0.6667, 0.1667, 0.2446], ["N", 0.8333, 0.5, 0.2446], ["N", 0.0, 0.8333, 0.2446], ["N", 1.0, 0.3333, 0.2446], ["H", 0.3333, 1.0, 0.2672], ["H", 0.1667, 0.1667, 0.2672], ["H", 0.3333, 0.5, 0.2672], ["H", 0.5, 0.8333, 0.2672], ["H", 0.6667, 0.6667, 0.2672], ["H", 0.6667, 0.1667, 0.2672], ["H", 0.8333, 0.5, 0.2672], ["H", 0.0, 0.8333, 0.2672], ["H", 1.0, 0.3333, 0.2672], ["O", 0.2422, 0.2386, 0.765], ["Al", 0.0065, 0.3, 0.6894], ["O", 0.1187, 0.9434, 0.7261], ["Al", 0.4969, 0.633, 0.8937], ["O", 0.3374, 0.8427, 0.822], ["O", 0.8244, 0.768, 0.71], ["O", 0.6363, 0.7749, 0.9136], ["O", 0.5356, 0.0749, 0.7667], ["O", 0.6517, 0.5137, 0.7096], ["O", 0.481, 0.2145, 0.9124], ["O", 0.9983, 0.5207, 0.6632], ["O", 0.9626, 0.6218, 0.9024], ["O", 0.249, 0.0019, 0.7886], ["O", 0.6348, 0.3604, 0.9605], ["Tm", 0.414, 0.2841, 0.8754], ["O", 0.1547, 0.8121, 0.9559], ["O", 0.5086, 0.4758, 0.7683], ["Tm", 0.1754, 0.1247, 0.6959], ["N", 0.6683, 0.8024, 0.6664], ["Al", 0.4069, 0.6985, 0.7482], ["O", 0.146, 0.0218, 0.9121], ["O", 0.1781, 0.6109, 0.8549], ["O", 0.9658, 0.3362, 0.8577], ["O", 0.0558, 0.3961, 0.9138], ["O", 0.8448, 0.2953, 0.7036], ["Tm", 0.1139, 0.9039, 0.8695], ["Tm", 0.3197, 0.963, 0.747], ["O", 0.0136, 0.471, 0.8063], ["N", 0.028, 0.7685, 0.8282], ["Tm", 0.1598, 0.6475, 0.6956], ["O", 0.5459, 0.0237, 0.6605], ["O", 0.5032, 0.2405, 0.8092], ["Al", 0.8687, 0.7124, 0.8064], ["Tm", 0.0092, 0.1153, 0.7611], ["O", 0.7587, 0.2916, 0.9212], ["O", 0.0337, 0.1248, 0.8089], ["Tm", 0.1788, 0.4291, 0.8727], ["O", 0.9027, 0.8334, 0.8853], ["O", 0.5258, 0.7534, 0.7789], ["Tm", 0.4951, 0.3153, 0.6893], ["O", 0.7917, 0.5246, 0.8104], ["O", 0.5133, 0.5, 0.6619], ["O", 0.6588, 0.8329, 0.9666], ["O", 0.9308, 0.2516, 0.7677], ["Tm", 0.8349, 0.9629, 0.697], ["O", 0.3277, 0.1723, 0.6621], ["Tm", 0.5118, 0.5798, 0.8198], ["Al", 0.7057, 0.8872, 0.7887], ["Al", 0.6575, 0.3749, 0.8306], ["O", 0.012, 0.165, 0.7122], ["O", 0.8866, 0.7096, 0.7662], ["Al", 0.6847, 0.6491, 0.68], ["O", 0.1819, 0.3131, 0.9589], ["O", 0.3505, 0.7968, 0.7259], ["O", 0.7282, 0.2542, 0.8268], ["O", 0.5406, 0.5022, 0.9064], ["O", 0.488, 0.5458, 0.9637], ["O", 0.2632, 0.1033, 0.8527], ["Tm", 0.3297, 0.4969, 0.6825], ["Tm", 0.6981, 0.9904, 0.9361], ["Tm", 0.7411, 0.1599, 0.7449], ["N", 0.7888, 0.6584, 0.9535], ["Tm", 0.3789, 0.3526, 0.9402], ["Tm", 0.7548, 0.8839, 0.8699], ["O", 0.2562, 0.307, 0.8982], ["Tm", 0.9351, 0.5289, 0.7694], ["Tm", 0.5068, 0.8423, 0.6871], ["O", 0.2876, 0.5317, 0.7626], ["O", 0.1667, 0.7213, 0.7756], ["Tm", 0.7536, 0.2074, 0.8756], ["O", 0.5526, 0.0219, 0.8652], ["O", 0.4961, 0.6659, 0.7188], ["Tm", 0.6694, 0.6761, 0.7469], ["Al", 0.9666, 0.7818, 0.7309], ["N", 0.5278, 0.7127, 0.8571], ["Tm", 0.0515, 0.1564, 0.9233], ["Al", 0.9214, 0.3383, 0.9393], ["Tm", 0.3846, 0.803, 0.8668], ["O", 0.3392, 0.3551, 0.7133], ["O", 0.1487, 0.3165, 0.6629], ["Al", 0.337, 0.4072, 0.7513], ["O", 0.2466, 0.8402, 0.8965], ["N", 0.3221, 0.6823, 0.6639], ["Al", 0.5928, 0.211, 0.9404], ["O", 0.7193, 0.0149, 0.8134], ["O", 0.9709, 0.9899, 0.9572], ["Tm", 0.3135, 0.0001, 0.9311], ["O", 0.0101, 0.9958, 0.6657], ["O", 0.6782, 0.0329, 0.706], ["N", 0.8365, 0.0736, 0.8974], ["O", 0.7378, 0.7593, 0.8083], ["Tm", 0.5382, 0.0559, 0.816], ["O", 0.3325, 0.6198, 0.9036], ["O", 0.9918, 0.4955, 0.9595], ["Tm", 0.8267, 0.4802, 0.6939], ["Tm", 0.2493, 0.1822, 0.8104], ["Tm", 0.9155, 0.2354, 0.8148], ["Al", 0.1854, 0.8369, 0.8051], ["Tm", 0.743, 0.4923, 0.915], ["O", 0.9881, 0.6372, 0.7219], ["Tm", 0.9559, 0.5387, 0.8493], ["O", 0.1392, 0.461, 0.7068], ["O", 0.4215, 0.1617, 0.7238], ["O", 0.8063, 0.6193, 0.6607], ["Tm", 0.9719, 0.8239, 0.9309], ["Tm", 0.5362, 0.2881, 0.7631], ["O", 0.5387, 0.434, 0.8428], ["Al", 0.6411, 0.6864, 0.9475], ["O", 0.7355, 0.4092, 0.8691], ["O", 0.6679, 0.3018, 0.6647], ["N", 0.525, 0.0323, 0.9535], ["O", 0.8637, 0.1823, 0.9599], ["Al", 0.7072, 0.1614, 0.6776], ["O", 0.7439, 0.3658, 0.75], ["O", 0.3313, 0.1606, 0.9619], ["N", 0.7936, 0.933, 0.7525], ["Tm", 0.1419, 0.6312, 0.9221], ["O", 0.2821, 0.4391, 0.8271], ["O", 0.8586, 0.1689, 0.6608], ["Tm", 0.2294, 0.5944, 0.8065]]}, "definitions": "The barrier for holes is the channel's valence edge less the insulator's, and that for electrons is the insulator's conduction edge less the channel's. By our own rule, the glass's valence edge passes over one filled level for every 20 anions, which in oxides usually puts it 0.2 to 0.7 eV under the highest, and with nitrogen can put it further. Its conduction edge passes over up to as many empty levels that are spread over fewer than ten atoms.", "run_times": ["r²SCAN and HSE06 on the channel's crystal in our DFT code (4 atoms): 11 s on 16 vCPUs (Intel Xeon).", "melt, quench and vibrations of the glass with PET-MAD, 6 runs (107 atoms): 1,697 to 2,006 s each on 4 vCPUs (AMD EPYC).", "r²SCAN relaxation of the glass in our DFT code, 6 runs (107 atoms): 151 to 962 s each on 16 vCPUs (AMD EPYC, Intel Xeon).", "levels of the glass in our DFT code, once with HSE06 and twice with dielectric-dependent PBE0, 6 runs (107 atoms): 214 to 385 s each on 16 vCPUs (AMD EPYC).", "melt and quench of the insulator on the channel with PET-MAD, 10 runs (288 atoms): 825 to 2,840 s each on 16 vCPUs (AMD EPYC, Intel Xeon).", "r²SCAN relaxation of the stack in our DFT code, 10 runs (378 atoms): 427 to 749 s each on 16 vCPUs (AMD EPYC, Intel Xeon)."]}